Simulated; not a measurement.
{"formula": "SrCaRhCu", "space_group": "Amm2", "property": "optical response and colour of a metal", "method": {"name": "r²SCAN", "program": "dft", "known_error": "In our tests on 21 metals, its reflectance near 633 nm missed the measured one by 4 percentage points in the median, but by 19 to 28 in copper, TiN and AuAl₂, and in an earlier test by 38 in VN."}, "notes": ["The spectrum is that of independent particles, without local fields or spin–orbit coupling. The free electrons' damping isn't calculated, but taken as 0.1 eV. The transitions between bands are smeared by 0.1 eV, and their lifetimes, which would smooth peaks and dips, are left out.", "A reflectance is a flat surface's at normal incidence, and the colour is that of its mirror reflection in daylight. They and ε are means over polarisations. The film is free-standing and has that mean ε, and the sunlight is AM1.5G. The sphere is far smaller than the wavelength, and a value for a range is a mean over photon energy. The dip is the lowest clear local minimum from 390 to 750 nm, and its place is only rough.", "r²SCAN puts the filled d bands of Cu too high, so any transitions from them begin too low, in a true metal by some tenths of an eV.", "The lowest plasmon is taken as the first energy at which ε₁ rises through zero with an ε₂ under 2, or under 5 if that zero is sharp. The strongest peak of energy loss can lie far higher."], "structure": {"cell": {"a": 4.241, "b": 4.279, "c": 10.925}, "sites": [["Sr", "2a", 0, 0, 0], ["Ca", "2b", 0.5, 0, 0.2816], ["Rh", "2a", 0, 0, 0.7066], ["Cu", "2b", 0.5, 0, 0.5941]], "relaxed_in": "r²SCAN", "starting_structure": "a calculated one from the Alexandria database"}, "values": {"unscreened_plasma_energy_of_free_electrons_eV": 2.21, "least_unscreened_plasma_energy_over_polarisations_eV": 1.98, "polarisation_of_plasmon_and_onset": "along a", "lowest_plasmon_eV": 6.2, "interband_onset_eV": null, "reflectance_percent": {"450 nm": 44, "550 nm": 49, "633 nm": 54, "650 nm": 54}, "permittivity_at_633_nm": {"ε1": -2.4, "ε2": 13}, "dip_in_reflectance": {"wavelength_nm": 430, "reflectance_percent": 43}, "interband_ε2": {"0.5 eV": 52, "0.75 eV": 41, "1 eV": 27, "1.25 eV": 20, "1.5 eV": 20, "2 eV": 13, "3 eV": 9.9, "5 eV": 3.3}, "plasmonic_quality_−ε1/ε2_at_633_nm": 0.19, "colour_CIELAB": {"L*": 76, "a*": 1, "b*": 6, "C*": 6}, "sunlight_absorbed_by_an_opaque_piece_percent": 47, "daylight_through_a_10_nm_film_percent": 37, "width_of_hyperbolic_range_eV": 0.0, "absorption_of_a_small_sphere_in_water_um2_per_um3": {"400 to 700 nm": 22, "700 to 1350 nm": 6.8}, "mean_interband_ε2_from_800_to_2500_nm": 31}, "ground_state": {"method": "r²SCAN", "program": "dft", "energy_above_hull_meV_per_atom": 69, "magnetic_order": "none"}, "notes_on_the_results": {"notes": ["The free electrons' plasma energy is 2.21 eV (2.4 along a, 2.0 along b and 2.3 along c). The plasmon is given for light polarised along a, where the crystal conducts best. That polarisation's ε₁ first rises through zero at 0.16 eV, but with an ε₂ of 180 that is too damped to count as a plasmon. The lowest zero that is sharp, or has little loss, is the plasmon at 6.20 eV. By axis, the lowest plasmons are: 6.20 eV (a zero at 0.16 eV is too damped) along a, 7.21 eV (a zero at 0.35 eV is too damped) along b and 7.92 eV (a zero at 1.07 eV is too damped) along c.", "For light polarised along a, the ε₂ of the transitions between bands is already over 1 at 0.3 eV, the lowest energy that is looked at, so no onset is given. A clear window, in which it stays under 1 just above the plasmon, is looked for only where the plasmon lies under 5 eV.", "At 633 nm, by axis, ε is −12 + 12i along a, −2.1 + 14i along b and 6.4 + 14i along c. Depending on the polarisation, it reflects 69% along a, 51% along b and 42% along c, a contrast of 27 points.", "The absorption of a small sphere of it in water has no strong, clear peak between 0.5 and 5 eV, but rises to 124 μm² per μm³ by 5 eV. The sphere's plasmon needs ε₁ near −3.5 and a small ε₂.", "From 1.08 eV to 3.50 eV, ε₁ is negative for one polarisation and positive for another, and that is the widest of several such stretches. But to count as hyperbolic it has to be larger in size than ε₂ in both, and no such range is 0.05 eV wide. Within that stretch it comes nearest at 1.84 eV, where ε is −15 + 15i along a, −0.49 + 17i along b and 6.6 + 12i along c."]}, "run_times": {"this_property": ["r²SCAN single point with independent-particle optics (4 atoms, 560 k-points, 140-point k-mesh for the optics, 73 bands, k·p interpolation between the k-points): 32 s on 4 vCPUs (AMD EPYC)."]}}